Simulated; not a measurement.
{"formula": "DyVO4", "space_group": "I4_1/amd", "property": "lattice thermal conductivity", "of": {"temperature_K": 600}, "method": {"name": "the phonons' Boltzmann equation with three-phonon, four-phonon and isotope scattering, and wave-like tunnelling between branches, on forces from r²SCAN", "program": "Our DFT code, phono3py 4.13 and FourPhonon 1.3, with our own scripts for the force constants", "known_error": "In our test of r²SCAN near 300 K on 7 crystals with such strongly damped phonons, it was typically a factor of 1.4 from the measured value, and mostly too low."}, "notes": ["The conductivity is a mean over directions, for the perfect lattice as it is at 0 K, whether or not that survives to this temperature.", "The force constants were fitted to the forces in 76 randomly displaced supercells, with Born charges found by perturbation theory in our DFT code with r²SCAN.", "The strongest bonds set the cubic forces' share, which says little of a loosely held atom.", "The carriers' medians are weighted by the heat that each mode carries, and that of the free path needn't be the product of the other two. These medians follow whichever modes still carry the heat, so more scattering can raise them.", "Branches are counted from the lowest at each wavevector.", "The phonons' mesh has 686 wavevectors, and a listed mode's share of the heat is that of all its equivalent wavevectors together. The modes nearest Γ also stand for the longer waves that the mesh misses, so their shares, and those of the lowest frequencies, depend on the mesh.", "Tunnelling between branches is in the conductivity, and is left out of the shares of the heat and of the medians.", "The 4f levels of Dy, which scatter phonons and hold heat in a real crystal, are left out.", "Wavevectors q are in the reciprocal axes of the conventional cell.", "Our tests of these vibrations against measurement had no crystal with a partly filled 4f shell in the core.", "The remaining notes are on the crystal's structure and ground state.", "Dy is calculated as trivalent, with its 4f electrons held in the core, so their moment and levels are left out. Its PAW file is pslibrary's, regenerated with an added f projector that was set by agreement with VASP.", "The gap in r²SCAN is usually too narrow, but the 4f levels that are left out, above all Pr's and Tb's, can really lie inside a wide gap, and make the real one narrower still."], "caution": "Some of these results are doubtful; see the notes after them.", "values": {"conductivity_W_per_m_K": 4.2, "conductivity_by_axis_W_per_m_K": {"a": 3.8, "b": 3.8, "c": 4.9}, "isotopically_pure_conductivity_W_per_m_K": 4.2, "conductivity_in_100_nm_grains_W_per_m_K": 3.4, "conductivity_by_axis_within_one_100_nm_grain_W_per_m_K": {"a": 3.1, "b": 3.1, "c": 4.0}, "frequency_below_which_heat_is_carried_in_100_nm_grains_cm-1": {"50%": 73, "90%": 318}, "percent_of_heat_by_the_lowest_three_branches_in_100_nm_grains": 72, "lattice_thermal_diffusivity_mm2_per_s": 1.5, "isochoric_heat_capacity_MJ_per_m3_K": 2.84, "heat_carriers": {"median_free_path_nm": 16, "median_speed_km_per_s": 3.0, "median_lifetime_ps": 5.0, "percent_of_heat_capacity_that_carries_half_the_heat": 1.2}, "frequency_below_which_heat_is_carried_cm-1": {"50%": 66, "90%": 267}, "percent_of_heat_by_frequency_cm-1": {"0 to 50": 30, "50 to 100": 45, "100 to 150": 10, "150 to 200": 4, "200 to 250": 1, "250 to 300": 1, "300 to 350": 3, "350 to 400": 1, "over 400": 5}, "percent_of_heat_by_branch": {"1": 34, "2": 25, "3": 18, "4": 1, "5": 2, "6": 3, "7 to 36": 16}, "modes_that_carry_the_most_heat": [{"branch": 3, "at": "q = (1/7, 0, 1/7)", "equivalent_wavevectors": 8, "frequency_cm-1": 66, "speed_km_per_s": 6.4, "lifetime_ps": 6.8, "percent_of_heat": 3.7}, {"branch": 1, "at": "q = (1/7, 0, 0)", "equivalent_wavevectors": 4, "frequency_cm-1": 12, "speed_km_per_s": 1.7, "lifetime_ps": 170, "percent_of_heat": 3.5}, {"branch": 3, "at": "q = (1/7, 0, 0)", "equivalent_wavevectors": 4, "frequency_cm-1": 44, "speed_km_per_s": 6.3, "lifetime_ps": 12, "percent_of_heat": 3.3}, {"branch": 1, "at": "q = (1/7, 0, 1/7)", "equivalent_wavevectors": 8, "frequency_cm-1": 25, "speed_km_per_s": 2.7, "lifetime_ps": 27, "percent_of_heat": 2.6}, {"branch": 3, "at": "q = (1/7, 1/7, 1/7)", "equivalent_wavevectors": 8, "frequency_cm-1": 72, "speed_km_per_s": 6.0, "lifetime_ps": 6.0, "percent_of_heat": 2.5}, {"branch": 2, "at": "q = (1/7, 0, 0)", "equivalent_wavevectors": 4, "frequency_cm-1": 19, "speed_km_per_s": 2.9, "lifetime_ps": 42, "percent_of_heat": 2.5}, {"branch": 2, "at": "q = (2/7, 1/7, 0)", "equivalent_wavevectors": 8, "frequency_cm-1": 47, "speed_km_per_s": 5.1, "lifetime_ps": 8.9, "percent_of_heat": 2.2}, {"branch": 2, "at": "q = (1/7, 0, 1/7)", "equivalent_wavevectors": 8, "frequency_cm-1": 41, "speed_km_per_s": 4.1, "lifetime_ps": 10, "percent_of_heat": 2.2}], "heat_capacity_weighted_anharmonic_linewidth_percent_of_frequency": 4.4, "cubic_forces_at_classical_thermal_displacements_percent_of_harmonic": 19, "four_phonon_percent_of_heat_carrying_phonons_scattering": 12, "tunnelling_percent_of_conductivity": 12}, "structure": {"origin_choice": 2, "cell": {"a": 7.122, "c": 6.269}, "sites": [["Dy", "4a", 0, 0.75, 0.125], ["V", "4b", 0, 0.25, 0.375], ["O", "16h", 0, 0.066, 0.2008]], "relaxed_in": "r²SCAN", "starting_structure": "a measured one from the Crystallography Open Database"}, "ground_state": {"method": "r²SCAN", "program": "our DFT code", "energy_above_hull_meV_per_atom": 0, "magnetic_order_without_4f_moments": "none"}, "notes_on_the_results": {"notes": ["The conductivity would be 16% higher without four-phonon scattering, and 1% higher in the relaxation-time approximation.", "Our own correction for the longest sound waves, which phono3py's mesh samples poorly, gives 10% of the conductivity.", "The grains' walls are taken to scatter every phonon. The conductivity in grains includes 0.48 W/(m K) of tunnelling, which was calculated again with the walls' scattering added to the modes' widths. The values by axis within one grain include tunnelling.", "Tunnelling isn't calculated again for the mean values without four-phonon scattering and with one isotope of each element, but is held at 0.48 W/(m K).", "By the fitted force constants, the lowest optical mode at Γ is 91 cm⁻¹, moving the atoms mostly perpendicular to c, with 100% of its kinetic energy on O; and the lowest mode of the waves that double the cell, at the zone-boundary point q = (0, 0, 1), is 51 cm⁻¹, moving the atoms mostly perpendicular to c, with 65% of its kinetic energy on Dy, 18% on O and 17% on V. A mode can be low because its atoms are heavy, so these shares needn't show which atom is held most loosely.", "At 600 K its phonons are strongly damped. Heat then also shifts their frequencies, which is left out, and can change the value by a third or more.", "A separate calculation of its harmonic spectrum, by frozen waves, found no imaginary mode at its own wavevectors.", "The remaining notes are on the crystal's structure and ground state.", "Learned potentials relaxed some other structures of this formula and put them higher, and DFT didn't calculate them, so one may still be lower."]}, "run_times": {"this_property": ["Drawing of randomly displaced supercells: 1 s on 4 vCPUs (Intel Xeon).", "Our DFT code, r²SCAN single point, 66 runs: from 10 s (36 atoms, 4 k-points) to 25 s (48 atoms, 2×2×2 k-mesh) on 4 vCPUs (AMD EPYC), summing to 19 min.", "Our DFT code, r²SCAN single point, 14 runs (60 atoms): from 11 s to 22 s (both of those: 2×2×2 k-mesh) on 16 vCPUs, summing to 3.2 min.", "Our DFT code, r²SCAN DFPT permittivity and Born charges with their ground state (12 atoms, 4×4×4 k-mesh): 1.8 min on 4 vCPUs (AMD EPYC).", "phono3py and FourPhonon, phonon Boltzmann transport with three-phonon scattering and randomly sampled four-phonon processes, after a fit of force constants to given forces (12 atoms, 686 three-phonon q-points): 3.2 min on 16 vCPUs (AMD EPYC).", "Together these used 3.1 vCPU-hours."]}}